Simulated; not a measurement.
{"material": "amorphous In₇₁Hf₂₉ oxide", "family": "amorphous oxide semiconductors", "design": {"base": "In", "second": "Hf", "second_percent": 29, "third": null, "third_percent": 0, "fourth": null, "fourth_percent": 0}, "nominal_atomic_percent": {"Hf": 10.96, "In": 26.84, "O": 62.19}, "method": "One cell of this glass, which learned potentials quenched from the melt and DFT then relaxed. One cell's values scatter about the glass's. Springs kept the hot anions from pairing. So fast a quench leaves more disorder than a real glass has, and the composition may really crystallise or unmix. VASP then calculated the cells in r²SCAN+rVV10 at one k-point, without spin. A cell counts as relaxed if no force is over 0.15 eV/Å. A learned potential proposes how the ions follow a strain or a field, and directions in which it slides are pinned. That can leave one cell's modulus a fifth too high. The moduli are Voigt's averages, an upper bound. Neighbours are counted within 1.32 times the cation's usual distance to its three nearest anions, and their means are over the cations. The mean bond length averages each kind of bond's median. The formation energy is from the elements' crystals and molecules, whose runs had their own cutoff and k-meshes, with no correction. The electrons' responses are plain r²SCAN's. ε∞ is from our DFT code, by perturbation theory on a 3×3×3 mesh, with the cells as VASP had relaxed them. The ions' part of κ is VASP's, with Born charges from a finite field at one k-point. The spectrum is VASP's, of independent electrons on a 3×3×3 mesh, with the empty bands raised by HSE06's shift. Tauc's line is fitted where α is 30,000 to 200,000 per cm, and no gap is given where it ends well below the cells' lowest transitions. The index is at 633 nm, from our DFT code's ε∞, with that spectrum's dispersion.", "check_against_measurements": {"summary": "Against measurements on dense films and bulk glasses of oxides and oxynitrides, this method's mean error, and its root-mean-square error in a change, were: density 1% low and 5% (45 cases); Young's modulus 18% low and 21% (29 cases); index 1% high and 3% (34 cases); dielectric constant κ 3% low and 37% (76 cases); Tauc gap 13% low and 23% (31 cases, and 1 with no value). Over amorphous materials of all sorts, they were 1% high and 2% for 50 bond lengths, and 1% high and 13% for 53 coordination numbers. No formation energy or thermal conductivity was compared. Those cases had ε∞ from VASP's finite field at one k-point, so the index and κ with our DFT code's ε∞ haven't been compared with measurements.", "properties": {"density": {"bar": "met", "least_change_taken_as_resolved": "12%"}, "Young's modulus": {"bar": "missed, with an error in a change of 21% (23% among films), against a bar of 11% and 64% for predicting no change", "least_change_taken_as_resolved": "26%"}, "refractive index": {"bar": "missed, with an error in a change of 4.1% among films, against a bar of 3.5% and 19% for predicting no change", "least_change_taken_as_resolved": "7%"}, "dielectric constant κ": {"bar": "missed, with an error in a change of 37% (45% among films), against a bar of 15% and 90% for predicting no change", "least_change_taken_as_resolved": "57%"}, "mean bond length": {"bar": "missed, with an error in a change of 2.7% among films, against a bar of 2% and 22% for predicting no change", "least_change_taken_as_resolved": "4%"}, "mean coordination number": {"bar": "missed, with an error in a change of 13% (15% among films), against a bar of 10% and 69% for predicting no change", "least_change_taken_as_resolved": "17%"}}}, "atoms_in_the_cell": {"Hf": 11, "In": 28, "O": 64}, "density_g_per_cm3": 7.882, "youngs_modulus_gpa": 138.014, "mean_coordination": 6.077, "mean_bond_length_angstrom": 2.154, "formation_energy_ev_per_atom": -2.41, "static_dielectric_constant": 18.31, "refractive_index": 2.143, "bulk_modulus_gpa": 133.418, "shear_modulus_gpa": 51.979, "electronic_dielectric_constant": 4.414, "hse06_gap_between_levels_at_gamma_ev": 2.977, "failures": [], "structure_from_the_learned_potential": {"cubic_cell_side_angstrom": 10.939, "positions_angstrom": {"Hf": [[6.821, 5.208, 0.971], [4.468, 2.684, 1.267], [4.657, 10.501, 6.905], [7.135, 1.275, 8.063], [9.497, 10.684, 9.54], [3.717, 6.075, 0.466], [6.4, 7.705, 3.275], [10.241, 1.887, 4.68], [8.444, 6.43, 8.432], [1.274, 0.935, 1.269], [1.502, 4.239, 1.948]], "In": [[5.769, 6.87, 6.459], [10.919, 5.519, 10.259], [1.02, 8.633, 10.54], [3.935, 0.131, 10.033], [4.208, 3.07, 6.514], [8.726, 7.811, 0.643], [8.323, 10.214, 5.862], [3.326, 9.189, 1.944], [4.603, 4.783, 3.858], [6.91, 2.14, 3.589], [8.953, 7.181, 5.238], [0.866, 10.142, 4.365], [9.363, 4.749, 2.861], [1.015, 4.76, 5.051], [1.119, 0.35, 7.231], [2.946, 7.688, 5.236], [1.674, 2.936, 9.576], [6.286, 8.701, 9.659], [6.162, 10.654, 1.5], [9.984, 3.483, 7.859], [9.189, 2.196, 0.536], [0.447, 7.309, 2.784], [9.178, 10.385, 2.592], [0.47, 8.091, 7.448], [2.592, 5.705, 8.084], [7.589, 4.222, 5.967], [3.11, 1.536, 4.036], [5.253, 4.495, 8.83]], "O": [[5.997, 3.838, 2.411], [1.591, 6.452, 6.296], [5.634, 10.583, 8.717], [10.613, 8.583, 1.259], [2.871, 1.82, 10.837], [8.38, 1.506, 9.699], [8.414, 3.975, 1.168], [2.488, 2.425, 2.212], [7.248, 6.639, 10.424], [6.899, 7.824, 7.938], [3.029, 3.655, 4.821], [5.306, 4.213, 10.896], [8.476, 10.63, 7.879], [5.151, 9.297, 2.919], [9.414, 7.995, 7.08], [7.386, 8.626, 4.849], [8.333, 2.493, 6.97], [4.445, 8.575, 6.413], [2.032, 8.472, 3.567], [0.36, 2.818, 0.59], [5.007, 1.43, 2.856], [7.093, 6.097, 4.918], [1.823, 5.715, 3.352], [8.399, 0.703, 4.285], [7.848, 1.024, 1.789], [10.804, 5.622, 1.431], [8.578, 3.338, 4.218], [4.917, 9.394, 0.158], [6.464, 0.272, 6.35], [0.259, 9.778, 8.842], [2.189, 10.254, 0.274], [5.39, 6.599, 1.622], [3.244, 3.639, 8.349], [0.214, 1.706, 8.6], [0.773, 4.572, 8.563], [8.13, 9.489, 10.375], [10.288, 0.134, 5.904], [5.818, 3.415, 5.091], [1.374, 1.155, 5.158], [3.996, 1.078, 5.82], [2.373, 10.888, 2.791], [9.142, 4.66, 9.414], [10.111, 8.905, 3.938], [0.166, 3.458, 3.356], [2.045, 4.878, 10.935], [7.597, 9.067, 2.039], [1.631, 9.328, 6.211], [1.482, 7.232, 9.058], [10.817, 0.758, 2.951], [9.19, 5.424, 6.779], [3.596, 4.587, 1.928], [9.849, 7.276, 9.821], [4.207, 6.274, 9.488], [10.373, 0.331, 0.408], [10.933, 3.266, 6.015], [5.636, 2.577, 8.036], [3.046, 0.084, 8.144], [4.291, 5.42, 6.773], [7.953, 6.452, 2.291], [10.292, 6.075, 4.192], [2.478, 7.562, 0.91], [6.83, 5.23, 7.752], [5.392, 1.229, 0.222], [4.682, 6.827, 4.298]]}}, "structure_relaxed_by_dft": {"cubic_cell_side_angstrom": 10.932, "positions_angstrom": {"Hf": [[6.822, 5.199, 0.967], [4.468, 2.681, 1.27], [4.649, 10.493, 6.892], [7.125, 1.277, 8.056], [9.501, 10.688, 9.525], [3.724, 6.07, 0.461], [6.402, 7.694, 3.267], [10.232, 1.878, 4.682], [8.442, 6.438, 8.421], [1.269, 0.929, 1.26], [1.51, 4.24, 1.964]], "In": [[5.773, 6.873, 6.441], [10.886, 5.48, 10.283], [1.034, 8.621, 10.535], [3.93, 0.135, 10.028], [4.19, 3.065, 6.51], [8.724, 7.809, 0.639], [8.309, 10.197, 5.865], [3.333, 9.185, 1.951], [4.607, 4.783, 3.865], [6.899, 2.118, 3.603], [8.954, 7.171, 5.235], [0.869, 10.131, 4.367], [9.355, 4.747, 2.874], [1.011, 4.754, 5.071], [1.132, 0.359, 7.221], [2.946, 7.661, 5.228], [1.674, 2.931, 9.567], [6.274, 8.694, 9.647], [6.165, 10.647, 1.49], [9.965, 3.466, 7.867], [9.177, 2.201, 0.531], [0.454, 7.308, 2.789], [9.177, 10.376, 2.582], [0.476, 8.095, 7.441], [2.586, 5.709, 8.087], [7.58, 4.216, 5.951], [3.104, 1.539, 4.031], [5.257, 4.504, 8.82]], "O": [[6.008, 3.827, 2.399], [1.581, 6.449, 6.298], [5.627, 10.582, 8.709], [10.614, 8.58, 1.256], [2.871, 1.822, 10.836], [8.382, 1.521, 9.678], [8.423, 3.986, 1.16], [2.485, 2.427, 2.208], [7.241, 6.635, 10.405], [6.909, 7.823, 7.926], [3.019, 3.654, 4.815], [5.281, 4.233, 10.89], [8.453, 10.615, 7.881], [5.158, 9.301, 2.923], [9.41, 7.982, 7.087], [7.375, 8.601, 4.859], [8.321, 2.481, 6.947], [4.44, 8.568, 6.409], [2.038, 8.472, 3.568], [0.362, 2.835, 0.586], [5.001, 1.427, 2.854], [7.088, 6.076, 4.885], [1.832, 5.722, 3.37], [8.403, 0.692, 4.286], [7.841, 1.027, 1.787], [10.801, 5.621, 1.451], [8.574, 3.317, 4.21], [4.908, 9.391, 0.163], [6.451, 0.277, 6.338], [0.257, 9.774, 8.835], [2.178, 10.256, 0.263], [5.396, 6.593, 1.624], [3.238, 3.647, 8.347], [0.202, 1.689, 8.612], [0.758, 4.571, 8.569], [8.125, 9.49, 10.374], [10.281, 0.129, 5.91], [5.805, 3.401, 5.09], [1.363, 1.166, 5.143], [3.968, 1.073, 5.82], [2.371, 10.887, 2.772], [9.11, 4.642, 9.418], [10.107, 8.885, 3.937], [0.166, 3.453, 3.36], [2.049, 4.886, 0.004], [7.592, 9.058, 2.045], [1.648, 9.323, 6.204], [1.519, 7.258, 9.039], [10.812, 0.754, 2.946], [9.184, 5.419, 6.776], [3.602, 4.586, 1.935], [9.854, 7.253, 9.811], [4.219, 6.293, 9.477], [10.36, 0.338, 0.412], [10.915, 3.254, 6.024], [5.621, 2.577, 8.032], [3.046, 0.096, 8.139], [4.276, 5.43, 6.754], [7.952, 6.449, 2.287], [10.298, 6.066, 4.2], [2.481, 7.555, 0.923], [6.826, 5.236, 7.732], [5.399, 1.239, 0.212], [4.686, 6.837, 4.282]]}}, "run_times": ["r²SCAN response to a field in our DFT code, 4 runs (98 to 103 atoms): 32 to 38 s each on one H100."]}